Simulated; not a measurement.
{"material": "PdGa₅ on ZnO(000-1)", "family": "contacts to zinc oxide and gallium oxide", "design": {"semiconductor": "ZnO", "face": "(000-1)", "contact": "PdGa5"}, "name": "PdGa₅ on ZnO(000-1)", "semiconductor": "ZnO", "semiconductor_face": "(000-1)", "contact": "PdGa5", "contact_structure": "relaxed from COD 1522867", "contact_space_group": "I4/mcm", "spin": "none, so any magnetic order is left out", "terminating_element": null, "segregated_element": null, "method": "Periodic cells of alternating semiconductor and contact, each with two interfaces and its own orientation of the contact, which takes the strain. The learned potential PET-MAD chose each cell's endings and arrangement. Our DFT code then relaxed all but the semiconductor's middle in r²SCAN (PAW, 480 eV). A barrier joins r²SCAN's Fermi level to the bulk's HSE06 band edges through the electrostatic potential in that middle, with spin–orbit coupling in the valence edge. It is the named face's, and the interface energy is the mean of that face's and the opposite one's. The interface energy is against the bulk semiconductor and the strained contact, whose strain energy is the learned potential's, at the chemical potentials given, which are in the middle of any range that is left free, and against the pure element for any added atoms. That with no reservoir has each cell at the potentials that favour it least, of those that the two crystals allow. A relaxation has settled once its forces are under 0.12 eV/Å and the next step promises under 0.03 eV, or once they are under 0.35 eV/Å and two steps have gained under 0.03 eV.", "check_against_measurements": {"summary": "This method failed its comparison with measurements on such contacts. Against published electron barriers of 28 contacts on ZnO and β-Ga₂O₃, it was 0.57 eV off (root mean square), and 0.28 eV too low on average. The difference between two contacts was 0.75 eV off, which is worse than the 0.25 eV of predicting none, as it makes barriers vary with the metal far more than measured ones do. Compounds and interface energies are unchecked. That comparison came before the search was made to favour stoichiometric faces, and a rerun of most of its cases was still worse than predicting none. The calculated gaps of ZnO and β-Ga₂O₃ are only 2.50 and 4.19 eV, against a measured 3.35 (as quoted in Allen's thesis, University of Canterbury, 2008) and 4.88 (as quoted by Mock et al., Physical Review B 96, 245205, 2017), so hole barriers are probably too low. So these values are this method's, and aren't known to be a real contact's.", "properties": {}}, "notes": ["with one cell, the barrier is that of the arrangement found, and another search could give a different one", "on this polar face the barrier is rough, as the potential's slope in the semiconductor's middle is followed in a straight line to the face", "every interface is clean and at 0 K; the search lets the outer 3 to 4 Å of each crystal mix, which for a reactive metal can take up most or all of the contact, as that may be only 11 Å thick", "the search is short and can miss the lowest arrangement, and the barriers have no image lowering or band bending", "the k-mesh is shifted to leave out the zone's centre, so states at a band's very edge aren't sampled; a negative barrier means that the Fermi level lies in the band, and its size is rough", "VASP supplied the band edges' small steps from the k-mesh to the true extrema, and the spin–orbit shift", "in choosing the cells, any more or less O than a stoichiometric face has was priced at whichever end of the semiconductor's range of chemical potentials favours it least", "the search could add or remove outer atoms, so the element that meets the contact needn't be the one that usually ends this face"], "caution": "Some of these results are doubtful; see the notes after them.", "electron_barrier_eV": -0.32, "hole_barrier_eV": 2.82, "hse06_band_gap_eV": 2.5, "interface_energy_J_per_m2": 0.65, "interface_energy_with_no_reservoir_J_per_m2": 0.95, "values_are": "means over the cells", "cells_without_a_result": 0, "barrier_standard_error_eV": 0.27, "barrier_standard_error_is": "from the 0.27 eV by which such a contact's cells usually scatter", "chemical_potentials_against_the_elements_eV": {"Zn": -1.64, "O": -1.64, "Pd": -0.66, "Ga": -0.13}, "cells": [{"contact_face": "(101)", "contact_strains_percent": [0.6, -5.1], "area_angstrom2": 36.3, "formula": "Ga25O36Pd7Zn36", "electron_barrier_eV": -0.32, "hole_barrier_eV": 2.82, "interface_energy_J_per_m2": 0.65, "rough_electron_barrier_at_the_opposite_face_eV": 0.46, "k_mesh": [6, 6, 1], "largest_force_eV_per_angstrom": 0.091, "relaxation_settled": true, "thickest_mixed_layer_angstrom": 0.0, "contact_atoms": 32, "contact_atoms_over_3.6_angstrom_from_the_semiconductors": 23, "structure_from_the_learned_potential": {"lattice_angstrom": [[6.478, 0.0, 0.0], [3.239, 5.61, 0.0], [-1.919, 1.753, 38.83]], "species": ["Ga", "Ga", "Ga", "Pd", "Pd", "Ga", "Ga", "Ga", "Zn", "Zn", "O", "O", "O", "O", "Zn", "Zn", "Zn", "Zn", "O", "O", "O", "O", "Zn", "Zn", "Zn", "Zn", "Zn", "Zn", "O", "O", "O", "O", "Zn", "Zn", "Zn", "Zn", "O", "O", "O", "O", "Zn", "Zn", "Zn", "Zn", "O", "O", "O", "O", "Zn", "Zn", "Zn", "Zn", "O", "O", "O", "O", "Zn", "Zn", "Zn", "Zn", "O", "O", "O", "O", "Zn", "Zn", "Zn", "Zn", "O", "O", "O", "O", "Zn", "Zn", "Zn", "Zn", "O", "O", "O", "O", "Ga", "Ga", "Ga", "Ga", "Pd", "Pd", "Ga", "Ga", "Ga", "Ga", "Pd", "Ga", "Ga", "Ga", "Ga", "Ga", "Pd", "Ga", "Ga", "Ga", "Ga", "Ga", "Pd", "Ga"], "cartesian_positions_angstrom": [[6.001, 1.684, -15.376], [3.518, 3.131, -14.608], [7.64, 5.133, -14.694], [7.59, 2.834, -13.749], [3.615, 5.48, -13.735], [2.619, 1.047, -12.969], [5.566, 4.073, -12.988], [5.218, 1.49, -12.765], [1.612, 2.808, -10.964], [3.266, 5.591, -10.922], [6.541, 3.741, -10.08], [4.903, 0.919, -10.054], [1.599, 0.958, -10.139], [3.204, 3.752, -10.174], [6.497, 5.615, -10.614], [4.867, 2.834, -10.6], [1.602, 0.953, -8.141], [3.216, 3.755, -8.159], [6.466, 5.625, -7.523], [4.849, 2.824, -7.539], [6.493, -0.006, -7.503], [8.112, 2.806, -7.505], [6.502, 3.743, -8.079], [4.875, 0.931, -8.064], [0.005, -0.002, -5.515], [1.625, 2.806, -5.514], [3.236, 0.006, -5.523], [4.854, 2.813, -5.536], [4.86, 0.942, -4.921], [6.477, 3.743, -4.919], [1.62, 0.939, -4.909], [3.241, 3.742, -4.909], [4.858, 0.935, -2.929], [6.478, 3.74, -2.929], [1.619, 0.935, -2.929], [3.239, 3.74, -2.929], [0.0, 0.0, -2.296], [1.619, 2.805, -2.296], [3.239, 0.0, -2.296], [4.858, 2.805, -2.296], [0.0, 0.0, -0.316], [1.619, 2.805, -0.316], [3.239, 0.0, -0.316], [4.858, 2.805, -0.316], [4.858, 0.935, 0.316], [6.478, 3.74, 0.316], [1.619, 0.935, 0.316], [3.239, 3.74, 0.316], [4.858, 0.935, 2.296], [6.478, 3.74, 2.296], [1.619, 0.935, 2.296], [3.239, 3.74, 2.296], [0.0, 0.0, 2.929], [1.619, 2.805, 2.929], [3.239, 0.0, 2.929], [4.858, 2.805, 2.929], [-0.002, -0.004, 4.891], [1.625, 2.8, 4.891], [3.232, -0.006, 4.891], [4.855, 2.805, 4.889], [4.854, 0.934, 5.538], [6.479, 3.733, 5.543], [1.616, 0.932, 5.552], [3.24, 3.739, 5.56], [4.844, 0.935, 7.486], [6.491, 3.715, 7.493], [1.608, 0.931, 7.509], [3.243, 3.742, 7.518], [6.472, 5.591, 8.141], [6.456, 0.008, 8.174], [4.866, 2.799, 8.177], [1.631, 2.798, 8.186], [6.459, 5.537, 10.076], [6.401, 0.052, 10.12], [4.903, 2.787, 10.122], [1.669, 2.782, 10.145], [1.612, 0.899, 10.737], [3.275, 3.773, 10.76], [6.532, 3.695, 10.829], [4.759, 0.936, 10.836], [1.689, 0.6, 12.676], [3.686, 3.975, 12.648], [4.32, 0.961, 12.78], [6.532, 3.816, 12.831], [6.311, 1.613, 14.054], [2.544, 2.465, 14.178], [8.535, 4.887, 14.678], [4.814, 3.192, 15.268], [1.295, 0.493, 15.736], [3.028, 2.134, 16.848], [5.383, 0.772, 16.866], [6.66, 4.766, 16.468], [3.006, 4.341, 18.263], [5.648, 2.998, 18.0], [1.137, 1.18, 18.405], [4.127, 0.49, 19.136], [5.115, 4.691, 19.756], [7.506, 3.458, 19.906], [4.337, 2.547, 20.865], [2.126, 1.062, 21.17], [2.845, 5.219, 21.068], [6.124, 4.403, 22.241], [1.852, 3.164, 22.352], [6.161, 1.605, 22.788]]}, "structure_relaxed_in_r2scan": {"lattice_angstrom": [[6.478, 0.0, 0.0], [3.239, 5.61, 0.0], [-1.876, 1.771, 38.861]], "species": ["Ga", "Ga", "Ga", "Pd", "Pd", "Ga", "Ga", "Ga", "Zn", "Zn", "O", "O", "O", "O", "Zn", "Zn", "Zn", "Zn", "O", "O", "O", "O", "Zn", "Zn", "Zn", "Zn", "Zn", "Zn", "O", "O", "O", "O", "Zn", "Zn", "Zn", "Zn", "O", "O", "O", "O", "Zn", "Zn", "Zn", "Zn", "O", "O", "O", "O", "Zn", "Zn", "Zn", "Zn", "O", "O", "O", "O", "Zn", "Zn", "Zn", "Zn", "O", "O", "O", "O", "Zn", "Zn", "Zn", "Zn", "O", "O", "O", "O", "Zn", "Zn", "Zn", "Zn", "O", "O", "O", "O", "Ga", "Ga", "Ga", "Ga", "Pd", "Pd", "Ga", "Ga", "Ga", "Ga", "Pd", "Ga", "Ga", "Ga", "Ga", "Ga", "Pd", "Ga", "Ga", "Ga", "Ga", "Ga", "Pd", "Ga"], "cartesian_positions_angstrom": [[5.984, 1.71, -15.385], [3.554, 3.166, -14.642], [7.628, 5.158, -14.658], [7.629, 2.827, -13.799], [3.642, 5.488, -13.739], [2.621, 1.046, -12.957], [5.601, 4.073, -12.983], [5.232, 1.496, -12.791], [1.595, 2.808, -10.991], [3.264, 5.587, -10.962], [6.532, 3.732, -10.078], [4.895, 0.897, -10.045], [1.588, 0.956, -10.135], [3.201, 3.739, -10.186], [6.491, 5.613, -10.636], [4.86, 2.81, -10.666], [1.598, 0.95, -8.168], [3.213, 3.749, -8.2], [6.462, 5.619, -7.507], [4.844, 2.82, -7.524], [6.492, -0.016, -7.491], [8.11, 2.804, -7.491], [6.496, 3.736, -8.108], [4.875, 0.925, -8.087], [0.007, -0.003, -5.527], [1.626, 2.806, -5.527], [3.235, 0.005, -5.536], [4.854, 2.813, -5.549], [4.86, 0.94, -4.906], [6.476, 3.742, -4.904], [1.62, 0.938, -4.894], [3.242, 3.74, -4.893], [4.858, 0.935, -2.929], [6.478, 3.74, -2.929], [1.619, 0.935, -2.929], [3.239, 3.74, -2.929], [0.0, 0.0, -2.296], [1.619, 2.805, -2.296], [3.239, 0.0, -2.296], [4.858, 2.805, -2.296], [0.0, 0.0, -0.316], [1.619, 2.805, -0.316], [3.239, 0.0, -0.316], [4.858, 2.805, -0.316], [4.858, 0.935, 0.316], [6.478, 3.74, 0.316], [1.619, 0.935, 0.316], [3.239, 3.74, 0.316], [4.858, 0.935, 2.296], [6.478, 3.74, 2.296], [1.619, 0.935, 2.296], [3.239, 3.74, 2.296], [0.0, 0.0, 2.929], [1.619, 2.805, 2.929], [3.239, 0.0, 2.929], [4.858, 2.805, 2.929], [-0.003, -0.006, 4.903], [1.627, 2.799, 4.902], [3.231, -0.008, 4.904], [4.855, 2.803, 4.901], [4.852, 0.931, 5.527], [6.48, 3.728, 5.533], [1.614, 0.93, 5.542], [3.24, 3.736, 5.553], [4.838, 0.927, 7.492], [6.493, 3.703, 7.501], [1.6, 0.928, 7.515], [3.242, 3.734, 7.53], [6.463, 5.582, 8.114], [6.451, 0.002, 8.157], [4.866, 2.789, 8.16], [1.632, 2.79, 8.178], [6.434, 5.523, 10.062], [6.395, 0.038, 10.123], [4.913, 2.762, 10.123], [1.67, 2.772, 10.164], [1.596, 0.889, 10.715], [3.288, 3.756, 10.728], [6.525, 3.686, 10.791], [4.746, 0.907, 10.79], [1.661, 0.594, 12.688], [3.709, 3.944, 12.635], [4.278, 0.82, 12.76], [6.585, 3.849, 12.847], [6.225, 1.61, 14.011], [2.546, 2.459, 14.171], [8.586, 4.878, 14.691], [4.815, 3.256, 15.254], [1.296, 0.563, 15.693], [3.045, 2.141, 16.825], [5.377, 0.776, 16.89], [6.625, 4.81, 16.495], [3.021, 4.328, 18.303], [5.641, 2.997, 18.018], [1.171, 1.207, 18.387], [4.186, 0.494, 19.233], [5.149, 4.72, 19.753], [7.542, 3.476, 19.898], [4.289, 2.602, 20.886], [2.06, 1.039, 21.245], [2.838, 5.258, 21.114], [6.145, 4.402, 22.244], [1.885, 3.194, 22.347], [6.158, 1.676, 22.793]]}}], "notes_on_the_results": {"notes": ["at electron barriers under 0.37 eV the Fermi level is inside r²SCAN's own conduction band, whose electrons may hold the barrier up", "the search could add or remove atoms at the chemical potentials given, as if from a reservoir, and the interface energy includes what that gained; had the two crystals been their only source, with pure elements left over, the same cells would give 0.95 J/m², or less if those elements reacted in turn"]}, "run_times": ["structure search with the learned potential PET-MAD (104 atoms): 919 s on 16 vCPUs (AMD EPYC).", "r²SCAN relaxation in our DFT code (104 atoms): 74 s on 16 vCPUs (Intel Xeon).", "r²SCAN single point in our DFT code (104 atoms): 536 s on 16 vCPUs (AMD EPYC)."]}